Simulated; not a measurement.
{"formula": "LiDyP4O12", "space_group": "C2/c", "property": "band gap under pressure", "method": {"name": "r²SCAN, from cells of slightly less and more volume with the shape and atoms relaxed, at 0 K", "program": "our DFT code", "known_error": "In our tests of r²SCAN on nine mostly stiff crystals without moments, the gap's dE/d ln V was on average 1.0 eV from the measured one and its dE/dP 7 meV per GPa, though a soft crystal's error per GPa can be many times that; none of those tests used our PAW files with 4f in the core."}, "notes": ["With 4f held in the core, the band edges are those of the other electrons, and the real crystal may have a 4f level between them.", "The remaining notes are on the crystal's structure and ground state.", "Dy is calculated as trivalent, with its 4f electrons held in the core, so their moment and levels are left out. Its PAW file is pslibrary's, regenerated with an added f projector that was set by agreement with VASP.", "The gap in r²SCAN is usually too narrow, but the 4f levels that are left out, above all Pr's and Tb's, can really lie inside a wide gap, and make the real one narrower still."], "structure": {"cell": {"a": 16.247, "b": 7.015, "c": 9.567, "beta": 126.1}, "sites": [["Li", "4e", 0, 0.207, 0.25], ["Dy", "4e", 0, 0.7037, 0.25], ["P", "8f", 0.1372, 0.052, 0.1595], ["P", "8f", 0.1459, 0.3504, 0.597], ["O", "8f", 0.0647, 0.0028, 0.2025], ["O", "8f", 0.0698, 0.4167, 0.416], ["O", "8f", 0.1128, 0.2165, 0.0428], ["O", "8f", 0.128, 0.3842, 0.7303], ["O", "8f", 0.1563, 0.1257, 0.579], ["O", "8f", 0.2451, 0.0778, 0.3423]], "relaxed_in": "r²SCAN", "starting_structure": "a measured one from the Crystallography Open Database"}, "values": {"gap_slope_with_pressure_meV_per_GPa": 58.6, "gap_slope_with_log_volume_eV": -3.52, "least_direct_gap_slope_with_log_volume_eV": -3.58, "hydrostatic_bulk_modulus_GPa": 60.1}, "ground_state": {"method": "r²SCAN", "program": "our DFT code", "energy_above_hull_meV_per_atom": 0, "band_gap_eV": 6.92, "magnetic_order_without_4f_moments": "none"}, "notes_on_the_results": {"notes": ["With 2% less and more volume (steps of 0.02 in ln V), and the shape and atoms relaxed, the pressure changes by +1.24 and −1.16 GPa, which is a bulk modulus of 60.1 GPa. Each 1% of volume changes a by 0.34%, b by 0.32% and c by 0.47%, and the angles too.", "The r²SCAN gap changes by +69 meV when squeezed and by −72 meV when stretched, so dE/d ln V is −3.52 eV and dE/dP is 58.6 meV per GPa.", "The least direct gap changes by +69 meV when squeezed and by −74 meV when stretched, so its dE/d ln V is −3.58 eV and its dE/dP is 59.5 meV per GPa."]}, "run_times": {"this_property": ["Our DFT code, r²SCAN relaxation in a fixed cell, 9 runs (36 atoms, 96 k-points): from 30 s (4 steps) to 94 s (8 steps) on 16 vCPUs (AMD EPYC), summing to 7.2 min.", "Our DFT code, r²SCAN single point with band energies, 3 runs (36 atoms, 24 k-points, bands at 51 k-points): 16 to 19 s each on 16 vCPUs (AMD EPYC), summing to 52 s.", "Together these used 2.1 vCPU-hours."]}}